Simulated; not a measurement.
{"formula": "Sc2Cr4Co3C3", "space_group": "C2/c", "property": "Bader charges", "method": {"name": "r²SCAN, with Bader's analysis of the density", "program": "our DFT code", "known_error": "In our tests on over 100 crystals, our DFT code's and VASP's mean charges of an element differed by 0.01 e in the median, and by about 0.3 e at most, in perchlorates, where our DFT code's match a calculation with all the electrons."}, "notes": ["A Bader charge is not an oxidation state: in a salt it's usually smaller, and in an alloy it also counts how the atoms share the space.", "Our own script averages the atoms' charges, and gives any maximum of the density on a bond between two like atoms of a non-metal or metalloid to those atoms.", "Electrons between the atoms, as in an electride, count as an atom's unless the density has a maximum there.", "The remaining notes are on the crystal's structure and ground state.", "r²SCAN puts the magnetic metals Cr, Fe and Co too low in energy beside many of their compounds, so one that has been made can seem unstable, most of all where that element is among its competing phases.", "r²SCAN can give a metal moments that are too large, or that the real one lacks, and can choose the wrong order."], "structure": {"cell": {"a": 8.743, "b": 5.074, "c": 12.867, "beta": 103.97}, "sites": [["Sc", "8f", 0.0375, 0.0805, 0.879], ["Cr", "8f", 0.1111, 0.4051, 0.0799], ["Cr", "8f", 0.2283, 0.4215, 0.4203], ["Co", "4e", 0, 0.4192, 0.25], ["Co", "8f", 0.2491, 0.1641, 0.2503], ["C", "4c", 0.25, 0.25, 0], ["C", "8f", 0.0871, 0.2619, 0.4999]], "relaxed_in": "r²SCAN", "starting_structure": "a calculated one from the Open Quantum Materials Database"}, "values": {"mean_charges_e": {"Sc": 1.63, "Cr": 0.9, "Co": -0.7, "C": -1.59}, "mean_basin_volumes_Å3": {"Sc": 9.9, "Cr": 9.8, "Co": 15.9, "C": 10.6}}, "ground_state": {"method": "r²SCAN", "program": "our DFT code", "energy_above_hull_meV_per_atom": 75, "magnetic_order": "ferromagnetic"}, "run_times": {"this_property": ["Our DFT code, r²SCAN single point with Bader charges (24 atoms, 336 k-points, spin-polarised): 4.5 min on 16 vCPUs (Intel Xeon)."]}}